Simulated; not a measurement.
{"formula": "ThOTe", "space_group": "P4/nmm", "property": "the gap in a hybrid that is tuned to an exact condition in this crystal", "method": {"name": "an optimally tuned hybrid, starting from the crystal as relaxed in r²SCAN", "program": "Our DFT code; Quantum ESPRESSO 7.5 and the patched development version 8.0dev_s227 for the tuning; Wannier90 4.0.3", "run_in": "an optimally tuned hybrid with spin–orbit coupling", "in_general": "It is a PBE-based variant of Wing et al.'s hybrid (arXiv:2012.03278). Exact exchange has a share 1/ε∞ at long range. At short range it is tuned until removing an electron from a valence Wannier function costs its level's depth. Elements beyond Ni bring spin–orbit coupling. On 16 simple solids' measured cells, ours missed measured gaps by 0.13 eV on average, 0.4 at worst, allowing for omitted zero-point motion. Quantum ESPRESSO gives the energies, Wannier90 the function, pydefect the images' term and our DFT code the bands. Our own scripts find the share and the function's level and spread, and take spin–orbit coupling and off-mesh edges from a simpler hybrid.", "caveats": ["With r²SCAN's permittivity in place of a hybrid's, this version's gaps lay 0.1 eV under the published method's on average in 16 solids, and 0.3 eV under at most."]}, "notes": ["The share at short range was tuned on a Wannier function of the topmost isolated valence bands (3 per formula unit), the one whose mean level was highest in a first trial. Its centre is at Te, and its spread is 4.07 Å²."], "caution": "Some of these results are doubtful; see the notes after them.", "structure": {"origin_choice": 2, "cell": {"a": 4.041, "c": 8.969}, "sites": [["Th", "2c", 0.25, 0.25, 0.1466], ["O", "2a", 0.75, 0.25, 0], ["Te", "2c", 0.25, 0.25, 0.6724]], "relaxed_in": "r²SCAN", "starting_structure": "a measured one from the Crystallography Open Database"}, "values": {"band_gap_by_the_optimally_tuned_hybrid_in_eV": 1.35, "excess_of_the_least_direct_gap_over_the_band_gap_by_the_optimally_tuned_hybrid_in_eV": 0, "tuned_share_of_exact_exchange_at_short_range_in_%": 31.6, "spread_of_the_Wannier_function_that_it's_tuned_on_in_Å²": 4.07}, "notes_on_the_results": {"notes": ["The crystal as relaxed in r²SCAN was calculated, with no atom moved, in a hybrid based on PBE whose share of exact exchange changes smoothly with the distance between electrons, from one value to another, and is half-way at 1.3 Å. That distance, set by a range parameter of 0.2 per bohr, is held fixed. Quantum ESPRESSO and Wannier90 tuned the share, and our DFT code gave the bands. For Th the tuning used an in-house norm-conserving pseudopotential, which we checked against VASP.", "At long range the share is 12.3%, the inverse of the electronic permittivity, which by perturbation theory in r²SCAN is 8.15, the mean of the principal values 6.60, 8.93 and 8.93.", "In exact theory, taking an electron out of the highest filled level costs just that level's depth. A solid's bands are too spread out to show whether a hybrid obeys this, so it is asked of the function. In a cell of 24 atoms, with 0.30 eV added for the hole's periodic images, taking the electron out cost 0.08 eV more than the depth at a share of 25%, and 0.01 eV more than the depth at a share of 31%. A straight line through those gives the tuned share, 31.6%. An error of a tenth in the images' term would move that by 2.6 points.", "Band gap in the tuned hybrid, with spin–orbit coupling: 1.35 eV, direct, at Γ. Without the coupling the band gap is 1.73 eV.", "This crystal may have f levels at a band edge. None of the solids behind this hybrid's stated error does, so its error here may be larger."]}, "run_times": {"this_calculation": ["Our DFT code, r²SCAN DFPT permittivity and Born charges with their ground state (6 atoms, 144 k-points, 486-point k-mesh for the density and further k-points of its own for the field's response): 1.7 min on 4 vCPUs (AMD EPYC).", "pydefect, image-charge correction: 1 s on 4 vCPUs (Intel Xeon).", "Our DFT code, PBE-based global hybrid single point with band energies (6 atoms, 147 k-points, bands at 1 k-point): 56 s on 16 vCPUs (AMD EPYC).", "Our DFT code, range-separated hybrid single point (6 atoms, 147 k-points): 41 s on 16 vCPUs (AMD EPYC).", "Our DFT code, PBE-based global hybrid+SOC single point (6 atoms, 147 k-points): 3.3 min on 16 vCPUs (Intel Xeon)."]}}